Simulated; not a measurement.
{"formula": "Ba2Si3O8", "space_group": "P2_1", "property": "large polarons", "method": {"name": "r²SCAN, by Fröhlich's model and Feynman's solution of it, from the band masses, the Born charges and the vibrations at Γ", "program": "dft", "known_error": "In our tests on six simple semiconductors and halides, the electrons' coupling lay within 20% of the value that follows from measurements in five (listed by Devreese, arXiv:cond-mat/0004497) and was half of it in CuCl (whose measured phonon we took from memory), and holes, edges of d or f bands and compounds of Pb, Bi or Po weren't tested."}, "notes": ["Masses are in electron masses, at the polar phonons' energy from each band edge, and α is the Fröhlich coupling. The model leaves out short-range forces, which can trap a carrier whatever its α.", "The remaining notes are on the crystal's structure and ground state.", "The gap in r²SCAN is typically 20 to 30% too narrow, by our tests."], "caution": "Some of these results are doubtful; see the notes after them.", "structure": {"cell": {"a": 12.471, "b": 4.693, "c": 13.992, "beta": 93.49}, "sites": [["Ba", "2a", 0.0819, 0, 0.1108], ["Ba", "2a", 0.083, 0.9548, 0.6113], ["Ba", "2a", 0.356, 0.4677, 0.5308], ["Ba", "2a", 0.3568, 0.4557, 0.0328], ["Si", "2a", 0.1497, 0.0222, 0.3886], ["Si", "2a", 0.1506, 0.9312, 0.8884], ["Si", "2a", 0.2236, 0.4324, 0.7753], ["Si", "2a", 0.2239, 0.5289, 0.2758], ["Si", "2a", 0.4715, 0.5256, 0.812], ["Si", "2a", 0.4749, 0.5269, 0.3123], ["O", "2a", 0.0293, 0.9532, 0.4153], ["O", "2a", 0.0309, 0.0097, 0.9152], ["O", "2a", 0.1409, 0.6032, 0.8424], ["O", "2a", 0.1468, 0.356, 0.3474], ["O", "2a", 0.184, 0.8576, 0.2899], ["O", "2a", 0.1898, 0.1004, 0.7923], ["O", "2a", 0.213, 0.4495, 0.1659], ["O", "2a", 0.2135, 0.4991, 0.6644], ["O", "2a", 0.2352, 0.9541, 0.9787], ["O", "2a", 0.2347, 0.9819, 0.4778], ["O", "2a", 0.3429, 0.49, 0.8272], ["O", "2a", 0.3457, 0.497, 0.3252], ["O", "2a", 0.4649, 0.9469, 0.5887], ["O", "2a", 0.4657, 0.9445, 0.0901], ["O", "2a", 0.4962, 0.8587, 0.7855], ["O", "2a", 0.4987, 0.3593, 0.7136]], "relaxed_in": "r²SCAN", "starting_structure": "a calculated one from the Materials Project"}, "values": {"electron_frohlich_coupling": 3.24, "electron_polaron_binding_meV": 154, "electron_polaron_mass_m_e": 0.96, "hole_frohlich_coupling": 15.8, "hole_polaron_binding_meV": null, "hole_polaron_mass_m_e": null, "mean_longitudinal_polar_phonon_meV": 45}, "ground_state": {"method": "r²SCAN", "program": "dft", "energy_above_hull_meV_per_atom": 0, "magnetic_order": "none"}, "notes_on_the_results": {"notes": ["ε∞ is 2.68 and ε₀ is 8.33, and 1/ε∞ − 1/ε₀, as a mean over directions, is 0.252. The longitudinal polar modes that screen most lie between 16 and 139 meV. One mean stands for them only roughly.", "Electrons, at Γ: the conductivity mass is 0.48, and α uses ⟨√m⟩² = 0.47. Summed over the polar modes, α is 3.24, and with a mean phonon of 45 meV the length √(ħ/2mω) is 13.3 Å. The polaron is bound by 154 meV, and its mass is 0.96.", "Holes, at Γ: the conductivity mass is 24, and α uses ⟨√m⟩² = 11. Summed over the polar modes, α is 15.75, and with a mean phonon of 46 meV the length √(ħ/2mω) is 2.7 Å. The polaron is bound by 1330 meV, and its mass is 25000. The polaron's binding and mass count as no value, since so strongly coupled a carrier may well trap itself and hop, which a large polaron's model doesn't describe.", "Each band within 0.12 eV of an edge is calculated out to 0.4 Å⁻¹ from it, and interpolated smoothly between the calculated directions. The conductivity mass is from the carriers' mean squared speed in those bands, by Boltzmann's weights. Their kT is set to two fifths of the phonons' energy, so that a parabolic band's current would be carried at that energy.", "For the coupling and the range of masses, a band is taken as a parabola in each direction, which understates α and the polaron's mass where it flattens further out. Where it doesn't reach the phonons' energy, the parabola is fitted where it comes nearest to that, and is rough. In the coupling, a split-off band counts by its Boltzmann factor at 300 K, or is left out if it's over 0.04 eV away and flat in some direction. A polaron's mass is the conductivity mass times the factor that Feynman's whole solution gives for the ellipsoid that best fits its band."]}, "run_times": {"this_property": ["r²SCAN DFPT Γ-point phonons, permittivity and Born charges with their ground state (52 atoms, 12 k-points): 84 min on 16 vCPUs (AMD EPYC).", "r²SCAN single point with band energies (52 atoms, 12 k-points, bands at 105 k-points): 2.8 min on 16 vCPUs (AMD EPYC).", "Together these used 23 vCPU-hours."]}}